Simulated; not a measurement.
{"formula": "Sb2AsS2", "space_group": "C2/m", "property": "doping limits", "method": {"name": "r²SCAN+rVV10 supercells of the charged native defects, at one k-point, corrected for their size, and set against HSE06's band edges", "program": "VASP 6.6.1, with our DFT code for the band edges and the permittivity, and pydefect 0.10.1 for the correction", "known_error": "Where two crystals' limits differed by 0.75 eV or more, the one with the lower value had reached the higher measured carrier density in 26 of 26 p-type pairs, mostly against three oxides, and 36 of 47 n-type ones, and in wide gaps the limits can be too hopeful by 0.7 eV or more."}, "notes": ["A limit is the Fermi level at which the first of these native defects costs nothing, and says nothing of whether a dopant dissolves or is shallow."], "caution": "The crystal's structure or ground state is in some doubt; see the notes after the results.", "structure": {"cell": {"a": 10.886, "b": 3.95, "c": 12.747, "beta": 116.44}, "sites": [["Sb", "4i", 0.0499, 0, 0.3301], ["Sb", "4i", 0.1909, 0, 0.1011], ["As", "4i", 0.3949, 0, 0.5117], ["S", "4i", 0.2037, 0, 0.7369], ["S", "4i", 0.3996, 0, 0.0747]], "relaxed_in": "r²SCAN+rVV10", "starting_structure": "a measured one from the Crystallography Open Database"}, "values": {"host_band_gap_eV": 0.64, "p_type_limit_above_valence_band_eV": null, "n_type_limit_below_conduction_band_eV": 0.12, "growth_for_these_limits": "the best for each doping", "are_only_lower_bounds": true}, "ground_state": {"method": "r²SCAN+rVV10", "program": "our DFT code", "energy_above_hull_meV_per_atom": 0, "magnetic_order": "none"}, "notes_on_the_results": {"notes": ["The limits are from vacancies of Sb, As and S; the vacancy of a whole As₂ group; interstitial Sb, As and S; the antisites Sb on As, Sb on S, As on Sb, As on S, S on Sb and S on As. Net charges are in brackets, with any spin. The elements' usual charges are no guide here, so each is taken with its electrons paired at growing charges of both signs, up to one that is too great for it, and beyond 4 only as far as its ions' full charges lead. Unpaired electrons are tried where one of those states has a level for them. A listed state needn't be the defect's stable one anywhere in the gap, and at a high charge may include carriers that the host traps beside it. A defect that rebuilds its bonds in a way that wasn't calculated may cost less, which would make a limit too hopeful. No group was calculated as an interstitial. The supercell has 50 atoms, and its images lie 10.9 Å apart. There, at one mean-value k-point, away from Γ, VASP relaxed 218 defect structures with PBEsol, and then, with r²SCAN+rVV10, each defect's best at each charge that it held. A relaxation stops, often at its first step in the second functional, once it is predicted to gain under 4 meV more in the first or 8 meV in the second, and that gain is counted. One that runs out of steps may have up to 50 meV left. The size correction (after Kumagai and Oba) uses a static permittivity of 15 to over 200 by axis.", "Aligned by the mean electrostatic potential, HSE06's valence-band top lies 0.13 eV below r²SCAN+rVV10's, and its conduction-band bottom 0.18 eV above r²SCAN+rVV10's, whose gap is 0.33 eV with the supercell's settings. These values leave out spin–orbit coupling, which narrows the ground state's gap by 0.03 eV. The chemical potentials are bounded by the crystal's competing phases, calculated in our DFT code with r²SCAN+rVV10 at 0 K. Any lower form of its own formula is ignored.", "p-type limit: not settled, since the whole cell rearranged around the As₂ vacancy (4+), which might pin first. The structures that did settle put it at −0.29 eV or more, counted from the valence-band top into the gap. Only with the Fermi level at that value would S on As (+) cost nothing. This is with chemical potentials, counted from the elements at 0 K, of −0.02 eV for Sb, 0.00 eV for As and −0.54 eV for S, in equilibrium with elemental As and solid SbAs from the Materials Project.", "In that growth, with the Fermi level at the valence-band top, the formation energies, in the order in which the donors would pin it, are 0.29 eV for S on As (+), 0.64 eV for the S vacancy (2+), 2.30 eV for interstitial Sb (5+), 1.50 eV for interstitial As (3+), 2.57 eV for Sb on S (5+), 2.22 eV for Sb on S (4+, spin 1/2), 1.99 eV for Sb on S (3+), 2.68 eV for interstitial S (4+), 2.03 eV for interstitial Sb (3+), 1.60 eV for interstitial As (2+, spin 1/2), 1.61 eV for Sb on S (2+, spin 1/2), 1.05 eV for the As vacancy (+), 2.18 eV for the As₂ vacancy (2+), 2.27 eV for interstitial S (2+), 2.56 eV for interstitial Sb (2+, spin 1/2), 1.32 eV for S on Sb (+), 1.52 eV for Sb on S (+), 1.59 eV for the Sb vacancy (+), 1.77 eV for interstitial As (+), 2.19 eV for interstitial Sb (+) and 2.68 eV for the As₂ vacancy (+, spin 1/2). Where a defect costs more at a greater charge, by these energies it never takes that charge with the Fermi level in the gap. S on As (+) has 1 As at 2.30 Å and 2 Sb at 2.65 to 2.70 Å, where As had 1 As at 2.43 Å and 2 Sb at 2.69 Å.", "n-type limit: 0.12 eV, counted from the conduction-band bottom into the gap. With the Fermi level there, the Sb vacancy (3−) costs nothing. By HSE06's edges that is too near the edge to tell whether n-type doping is hindered. This is in the growth that favours n-type doping most, with chemical potentials, counted from the elements at 0 K, of 0.00 eV for Sb, −0.02 eV for As and −0.55 eV for S, in equilibrium with elemental Sb and solid SbAs from the Materials Project.", "In that growth, with the Fermi level at the conduction-band bottom, the formation energies, in the order in which the acceptors would pin it, are −0.35 eV for the Sb vacancy (3−), −0.09 eV for As on S (−), 0.32 eV for As on Sb (2−), 0.97 eV for S on Sb (3−), 0.36 eV for Sb on S (−), 0.89 eV for the S vacancy (2−), 0.72 eV for S on As (−), 0.88 eV for S on Sb (−), 2.86 eV for the As vacancy (3−), 2.52 eV for the As₂ vacancy (2−), 2.77 eV for interstitial S (2−), 1.43 eV for the As vacancy (−), 1.78 eV for interstitial As (−) and 2.66 eV for interstitial Sb (−). Where a defect costs more at a greater charge, by these energies it never takes that charge with the Fermi level in the gap. Around the Sb vacancy (3−), its 5 nearest S (at first 2.44 to 2.82 Å away) move by up to 0.2 Å outwards and 0.1 Å inwards.", "The Sb vacancy (3+), the Sb vacancy (2+), the As vacancy (3+), the As vacancy (2+), the S vacancy (4+), the S vacancy (3+), the As₂ vacancy (6+), the As₂ vacancy (5+), Sb on As (2+), Sb on As (+), Sb on S (7+), Sb on S (6+), As on Sb (2+), As on Sb (+), As on S (+), S on Sb (3+), S on Sb (2+), S on As (3+), S on As (2+) and the Sb vacancy (−) are left out, since each doesn't hold that charge here, and takes electrons from the valence band or from distant atoms. The Sb vacancy (5−), the Sb vacancy (4−), the S vacancy (4−), the S vacancy (−), the S vacancy (3−), the As₂ vacancy (4−), the As₂ vacancy (−), the As₂ vacancy (3−), interstitial Sb (3−), interstitial Sb (2−), interstitial As (3−), interstitial As (2−), interstitial S (4−), interstitial S (−), interstitial S (3−), Sb on As (2−), Sb on As (−), Sb on S (3−), Sb on S (2−), As on Sb (4−), As on Sb (3−), As on S (3−), As on S (2−), S on Sb (5−), S on Sb (4−), S on As (3−) and S on As (2−) are left out, since each doesn't hold that charge here, and gives electrons to the conduction band or to distant atoms. The As vacancy (2−) is left out, since it gave no energy, so a limit may in truth lie deeper in the gap. Whether a defect holds a charge was tested only in PBEsol or r²SCAN, so a state that is left out might be held with the Fermi level between r²SCAN's band edge and HSE06's. The n-type limit lies beyond r²SCAN's own band edge, so such a state could pin the Fermi level sooner. A hole or an electron in a wide orbital that is made of a band's own states is taken to move with that band's edge from r²SCAN to HSE06. The formation energies above include that change, which is 0.18 eV for the As₂ vacancy (+, spin 1/2), 0.13 eV for interstitial Sb (2+, spin 1/2), 0.27 eV for Sb on S (+), 0.27 eV for Sb on S (3+), 0.27 eV for Sb on S (5+), 0.27 eV for Sb on S (4+, spin 1/2), 0.13 eV for Sb on S (2+, spin 1/2) and 0.73 eV for the As vacancy (3−).", "The remaining notes are on the crystal's structure and ground state.", "In r²SCAN+rVV10, a gap as narrow as this crystal's is often half the real one, or less."]}, "run_times": {"this_property": ["Our DFT code, r²SCAN single point, 2 runs (10 atoms): 4 s (36 k-points) and 11 s (180 k-points) on 4 vCPUs (AMD EPYC).", "Our DFT code, r²SCAN single point with band energies (10 atoms, 120 k-points, bands at 169 k-points): 8 s on 16 vCPUs (AMD EPYC).", "Our DFT code, r²SCAN single point with band energies, 4 runs (10 atoms): from 10 s (120 k-points, bands at 10 k-points) to 22 s (108 k-points, bands at 4 k-points) on 4 vCPUs, summing to 54 s.", "Our DFT code, HSE06 single point with band energies (10 atoms, 100 k-points, bands at 3 k-points): 41 min on 16 vCPUs (AMD EPYC).", "Our DFT code, r²SCAN DFPT Γ-point phonons, permittivity and Born charges with their ground state (10 atoms, 180 k-points, 288-point k-mesh for the field's response in a reduced basis): 28 min on 16 vCPUs (AMD EPYC).", "Our DFT code, r²SCAN DFPT Γ-point phonons with their ground state (10 atoms, 735 k-points): 35 min on 16 vCPUs (AMD EPYC).", "pydefect, finite-size charge corrections, 256 runs: 2 to 4 s each on 4 vCPUs, summing to 9.2 min.", "Its runs, timed or not, include those on the perfect crystal, and any on an element, but not those behind its hull of competing phases."]}}